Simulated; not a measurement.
{"formula": "Cu3(C6H3N18)2·2H2O", "space_group": "P-1", "property": "a calculation that gave no result", "of": {"calculation": "magnetocrystalline anisotropy", "settings": {"functional": "r2SCAN", "self-consistent": false}}, "method": {"name": "magnetocrystalline anisotropy, for the crystal as relaxed in r²SCAN+rVV10", "program": "dft"}, "notes": ["The remaining notes are on the crystal's structure and ground state.", "r²SCAN binds monovalent Cu in oxides too weakly against divalent Cu and the metal, by about 0.1 eV for each Cu atom in our test against measurement. So it makes Cu₂O unstable against CuO and Cu, though the real one is stable.", "Without a U, the gap in r²SCAN+rVV10 of a compound with moments on an open d shell can be several times too narrow.", "r²SCAN+rVV10 can choose the wrong magnetic order, or give one to a crystal that really has none."], "caution": "The crystal's structure or ground state is in some doubt; see the notes after the results.", "structure": {"cell": {"a": 6.278, "b": 7.895, "c": 13.385, "alpha": 73, "beta": 83.78, "gamma": 75.66}, "sites": [["Cu", "1a", 0, 0, 0], ["Cu", "2i", 0.1261, 0.1296, 0.227], ["C", "2i", 0.0314, 0.3789, 0.3633], ["C", "2i", 0.2073, 0.0749, 0.4729], ["C", "2i", 0.3289, 0.7404, 0.2641], ["C", "2i", 0.34, 0.8117, 0.4304], ["C", "2i", 0.3641, 0.8232, 0.594], ["C", "2i", 0.3841, 0.8204, 0.7716], ["O", "2i", 0.1511, 0.2463, 0.9994], ["N", "2i", 0.0303, 0.3514, 0.2695], ["N", "2i", 0.0646, 0.4498, 0.6381], ["N", "2i", 0.0735, 0.4862, 0.7921], ["N", "2i", 0.1112, 0.2546, 0.4538], ["N", "2i", 0.1278, 0.3701, 0.7373], ["N", "2i", 0.1861, 0.861, 0.8172], ["N", "2i", 0.2016, 0.853, 0.1134], ["N", "2i", 0.2141, 0.8928, 0.2033], ["N", "2i", 0.2232, 0.9213, 0.8954], ["N", "2i", 0.2374, 0.9889, 0.3969], ["N", "2i", 0.2657, 0.9991, 0.5716], ["N", "2i", 0.3023, 0.686, 0.1199], ["N", "2i", 0.3844, 0.6115, 0.2143], ["N", "2i", 0.3859, 0.7046, 0.3646], ["N", "2i", 0.4066, 0.7215, 0.5269], ["N", "2i", 0.4327, 0.7396, 0.6915], ["N", "2i", 0.4311, 0.916, 0.8986], ["N", "2i", 0.4627, 0.1477, 0.1793], ["H", "2i", 0.1034, 0.3058, 0.5167], ["H", "2i", 0.1127, 0.3492, -0.0625], ["H", "2i", 0.31, 0.2074, 0.9956], ["H", "2i", 0.468, 0.5742, 0.3987], ["H", "2i", 0.4927, 0.3991, 0.2831]], "relaxed_in": "r²SCAN+rVV10", "starting_structure": "a measured one from the Crystallography Open Database"}, "ground_state": {"method": "r²SCAN+rVV10", "program": "dft", "energy_above_hull_meV_per_atom": 225, "magnetic_order": "ferrimagnetic", "kind_of_order_is_decided_in_this_method": false}, "notes_on_the_results": {"notes": ["The anisotropy is not settled, since second variation couldn't be solved, and self-consistent runs alone aren't made for an order of so low a symmetry. The finest k-mesh has 18 points, with a smearing of 0.05 eV.", "The remaining notes are on the crystal's structure and ground state.", "The magnetic order is undecided, since the lowest states are too close to rank with confidence."]}, "run_times": {"this_calculation": ["r²SCAN single point with force-theorem magnetic anisotropy, stopped by an error (63 atoms, 18 k-points, spin-polarised): 1.8 min on 16 vCPUs (AMD EPYC).", "r²SCAN single point (63 atoms, 18 k-points, spin-polarised): 59 s on 16 vCPUs (AMD EPYC).", "pymatgen, Ewald sums of magnetic dipoles: 2 s on 4 vCPUs (Intel Xeon).", "Together these used 45 vCPU-minutes."]}}